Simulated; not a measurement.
{"formula": "Bi2MgSnO6", "space_group": "R3", "property": "Pockels effect", "method": {"name": "r²SCAN perturbation theory for χ⁽²⁾, the Raman tensors, the Born charges and the vibrations at Γ, in a clamped cell at 0 K and at low optical frequency", "program": "The DFT code, with our own scripts for combining those by Veithen, Gonze and Ghosez's formula", "known_error": "In our tests on ten bulk crystals with gaps over 1.5 eV in r²SCAN, a main entry was typically 16% from the measured one and 0.6 to 1.3 times it, but three or four times off against films of AlN and GaN, and other entries were rougher."}, "notes": ["r is in Voigt's notation, with x along a and z along c. Symmetry gives the entries that aren't listed, and all change sign in the inverted crystal.", "Each largest value is over all polarisations of the light and directions of the field. The field's sense, which isn't given, is the one that makes r positive, and its parts' signs follow that.", "A field E changes the refractive index n by −n³rE/2.", "Where a cation has a lone pair, as Pb, Bi and Sn can, r²SCAN can greatly overstate the polar distortion, as it did in PbTiO₃ and Sn₂P₂S₆.", "The tests that give the known error had no compound of Bi.", "The values leave out spin–orbit coupling.", "The remaining notes are on the crystal's structure and ground state.", "With spin–orbit coupling a gap in r²SCAN is usually too narrow, so it needn't be nearer the real one than the gap without."], "values": {"largest_r_pm_per_V": 18.5, "largest_n3r_pm_per_V": 214, "largest_n3r_over_the_permittivity_along_the_field_pm_per_V": 7.0, "of_the_largest_r": {"light_polarised": "at θ = 53° from z and φ = −17° from x", "field": "at θ = 56° from z and φ = −28° from x", "electrons_part_pm_per_V": 1.76, "ions_part_pm_per_V": 16.7, "clamped_permittivity_along_the_field": 34.8, "vibrations_that_give_most": [{"frequency_cm-1": 77, "part_pm_per_V": 5.82, "kinetic_energy": "85% on Bi"}, {"frequency_cm-1": 136, "part_pm_per_V": 3.87, "kinetic_energy": "45% on Bi, 27% on O and 25% on Sn"}, {"frequency_cm-1": 153, "part_pm_per_V": 3.64, "kinetic_energy": "45% on O, 33% on Bi and 17% on Sn"}]}, "of_the_largest_n3r_over_the_permittivity": {"light_polarised": "at θ = 57° from z and φ = −17° from x", "field": "at θ = 28° from z and φ = −28° from x", "refractive_index": 2.265, "r_pm_per_V": 16.3, "electrons_part_pm_per_V": 1.54, "ions_part_pm_per_V": 14.8, "clamped_permittivity_along_the_field": 27.1, "vibrations_that_give_most": [{"frequency_cm-1": 153, "part_pm_per_V": 5.77, "kinetic_energy": "45% on O, 33% on Bi and 17% on Sn"}, {"frequency_cm-1": 77, "part_pm_per_V": 3.32, "kinetic_energy": "85% on Bi"}]}, "r_pm_per_V": {"r51": 11.5, "r13": 10.6, "r33": 9.64, "r22": 5.67, "r11": 2.92, "r41": 2.23}, "electrons_parts_pm_per_V": {"r51": 1.18, "r13": 1.12, "r33": 0.52, "r22": 0.59, "r11": 0.22, "r41": 0.0}, "ions_parts_pm_per_V": {"r51": 10.3, "r13": 9.49, "r33": 9.12, "r22": 5.07, "r11": 2.7, "r41": 2.23}, "refractive_indices_for_light_polarised": {"across c": 2.282, "along c": 2.224}}, "structure": {"cell": {"a": 5.7, "c": 14.234}, "sites": [["Bi", "3a", 0, 0, 0], ["Bi", "3a", 0, 0, 0.5003], ["Mg", "3a", 0, 0, 0.2188], ["Sn", "3a", 0, 0, 0.7154], ["O", "9b", 0.1027, 0.3617, 0.2823], ["O", "9b", 0.1046, 0.7502, 0.7821]], "relaxed_in": "r²SCAN", "starting_structure": "a calculated one, made by putting other elements into a structure from the Materials Project or the Crystallography Open Database and relaxing it with the learned potential PET-OMat"}, "ground_state": {"method": "r²SCAN", "program": "dft", "energy_above_hull_meV_per_atom": 31, "magnetic_order": "none"}, "notes_on_the_results": {"notes": ["The electrons' response keeps r²SCAN's own gap, which is about 4.0 eV on its k-mesh, though a mesh can miss the band edges. The cell is clamped, as above its acoustic resonances, so the part that a piezoelectric strain adds is left out.", "The product n³r is largest for about the same light and field as r.", "The remaining notes are on the crystal's structure and ground state.", "Without spin–orbit coupling, a wide gap in r²SCAN of an oxide of Bi is typically within about 10% of the measured edge of absorption."]}, "run_times": {"this_property": ["r²SCAN DFPT Raman tensors and χ⁽²⁾ with their ground state (10 atoms, 3×3×3 k-mesh, 5×5×5 k-mesh for the density and further k-points of its own for the field's response): 39 s on 16 vCPUs (AMD EPYC).", "r²SCAN DFPT Γ-point phonons, permittivity and Born charges with their ground state (10 atoms, 4×4×4 k-mesh, further k-points of its own for the field's response): 15 s on 16 vCPUs (AMD EPYC).", "Together these used 14 vCPU-minutes."]}}